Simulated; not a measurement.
{"formula": "AgCrZrS4", "space_group": "P2", "property": "refractive index and optical absorption", "method": {"name": "r²SCAN by independent particles, moved to HSE06's gap, without excitons, local fields, phonons or spin–orbit coupling", "program": "dft", "known_error": "We have no test on magnets, and in our tests on 54 other crystals with direct gaps over 1.2 eV, it missed the refractive index measured below the gap by 3% on average."}, "notes": ["In a magnet one shift for all transitions is crude, and those within an ion's own shell, which colour many such crystals, are missing.", "HSE06 can open a false gap in a magnetic chalcogenide, pnictide or intermetallic compound of V, Cr, Fe, Co or Ni that is really a metal, or make a real gap far too wide: in one of our tests three times the measured one.", "The onsets share the error of HSE06's gap. In our tests on 44 magnetic insulators of 3d metals, HSE06 missed the measured gap, mostly an edge of absorption, by 0.7 eV on average, and was usually too wide.", "The remaining notes are on the crystal's structure and ground state.", "r²SCAN can choose the wrong magnetic order, or give one to a crystal that really has none."], "caution": "Some of these results are doubtful; see the notes after them.", "values": {"refractive_index_at_long_wavelengths": 2.93, "electronic_permittivity": 8.56, "refractive_index_at_589_nm": 3.56, "refractive_index_at_589_nm_by_polarisation": {"at 20° from c": 3.32, "along b": 3.54, "at 14° from a": 3.8}, "birefringence_at_long_wavelengths": 0.233, "birefringence_at_589_nm": 0.484, "abbe_number": null, "onset_of_direct_absorption_at_1_per_μm_eV": 2.02, "onset_above_band_gap_eV": 0.3, "onset_of_direct_absorption_at_10_per_μm_eV": 2.38, "direct_absorption_at_589_nm_per_μm": 2.4, "efficiency_of_an_ideal_solar_cell_0.5_μm_thick_by_direct_absorption_percent": 19.6}, "structure": {"cell": {"a": 6.195, "b": 7.174, "c": 6.522, "beta": 95.22}, "sites": [["Ag", "1a", 0, 0, 0], ["Ag", "1a", 0, 0.4365, 0], ["Cr", "1b", 0, 0.414, 0.5], ["Cr", "1d", 0.5, 0.1597, 0.5], ["Zr", "1b", 0, -0.0754, 0.5], ["Zr", "1d", 0.5, 0.6495, 0.5], ["S", "2e", 0.1789, 0.656, 0.7224], ["S", "2e", 0.1981, 0.1778, 0.7138], ["S", "2e", 0.3048, 0.3971, 0.2905], ["S", "2e", 0.3225, -0.0807, 0.2794]], "relaxed_in": "r²SCAN", "starting_structure": "a calculated one from the Materials Project"}, "ground_state": {"method": "r²SCAN", "program": "dft", "energy_above_hull_meV_per_atom": 28, "magnetic_order": "antiferromagnetic"}, "notes_on_the_results": {"notes": ["Every transition is moved up by 0.64 eV, which makes the least direct gap 1.84 eV, as in HSE06. The band gap in HSE06 is 1.73 eV, and without phonons nothing is absorbed between the two.", "The transition across r²SCAN's least direct gap is weak: its Kane energy 2|p|²/m is 0.13 eV, as a mean over polarisations. The first transition at that point whose mean Kane energy is 1 eV or more lies 1.59 eV higher.", "Some polarisation reaches 1 per μm at 1.92 eV, and at 2.06 eV all of them do, a spread of 0.14 eV. The first polarisation lies at 17° from c and the last along b, 90° apart.", "Up to 9 eV, the mean ε₂, smoothed by 0.1 eV, has peaks of 9.8 at 3.0 eV and 7.8 at 5.6 eV.", "Light of 589 nm lies above the direct gap, so the index there is the real part of a complex one, which we haven't tested and which can change fast with the wavelength. The mean index rises by 0.5802 from 656 to 486 nm, for an Abbe number of 4.4, which doesn't count, since the crystal absorbs at or near those wavelengths.", "Sunlight (AM1.5G) offers 21.8 mA/cm² above the band gap of 1.73 eV, of which a film 500 nm thick on a mirror, with no reflection at its front, absorbs 15.0 by direct transitions. With only the radiative loss of a perfect absorber with that gap, a film's efficiency would be 19.6%.", "The remaining notes are on the crystal's structure and ground state.", "The crystal's relaxation moved far from the starting structure.", "Another structure of this formula, one from the Materials Project in space group Imma, lies 22 meV per atom below the crystal.", "Without a U, the gap in r²SCAN of a compound with moments on an open d shell can be several times too narrow."]}, "run_times": {"this_property": ["HSE06 single point (28 atoms, 16 k-points, spin-polarised): 2.1 min on 32 vCPUs (Intel Xeon).", "r²SCAN single point with independent-particle optics (28 atoms, 72 k-points, 36-point k-mesh for the optics, 288 bands, k·p interpolation between the k-points, spin-polarised): 5.3 min on 16 vCPUs (Intel Xeon).", "r²SCAN single point with independent-particle optics (28 atoms, 72 k-points, 1 k-point for the optics, 80 empty bands, spin-polarised): 90 s on 16 vCPUs (Intel Xeon).", "Together these used 3.0 vCPU-hours."]}}